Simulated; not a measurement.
{"what": "The passage of one Hf atom through monolayer 1H-WS₂ with two S vacancies, one in each face and as close as they can be.", "series": ["Metals through monolayer 1H-WS₂ with two S vacancies, one in each face and as close as they can be (the metal changes)", "Hf through openings in monolayer 1H-WS₂ (the opening changes)", "Hf through sheets with two chalcogen vacancies, one in each face and as close as they can be (the sheet changes)"], "method": "Plane-wave PAW DFT in our DFT code, with a smooth cutoff about 330 eV, Gaussian smearing of 0.01 eV, a dipole correction and a search for lower electronic states at each minimum and top. Structures, and every value that names no other method, are from r²SCAN+rVV10 on Γ alone, at its own lattice constant. The values of HSE06+rVV10, rev-vdW-DF2, RPBE are single points at those structures, and not their own minima or saddles. HSE06's rVV10 has our DFT code's own fitted damping. RPBE has no dispersion. Each value under energies includes the change that r²SCAN+rVV10 gave on a Γ-centred 3×3 k-mesh. The periodic cell is neutral, with one guest, and the sheet free-standing, with no substrate, metal film or field. Energies are static, with no zero-point or thermal terms, and with collinear spin and no spin–orbit coupling.", "search": "The learned potential PET-MAD-S 1.6 proposed the structures: it dropped the atom on up to ten spots of each face (or of one, where they're alike) and put it at 16 random places in the sheet, all within 2.4 Å of the defect's middle, and relaxed 11 ways through, of which 3 had their minima relaxed in DFT. The minima and tops given here were then relaxed in r²SCAN+rVV10, with every atom free and the cell fixed, the tops by a climbing elastic band. The atom was also dropped into the widest channel in r²SCAN+rVV10 itself. The path is the lowest over all those hops, which may be joined through copies by symmetry. Hops that looked far lower than the highest weren't climbed. No path was tried on which the atom stays behind in place of one of the sheet's, so a lower route may exist.", "lab_check": "The barriers are unchecked, as we found no measured one for a metal's passage through a known opening. Against related measurements, mostly on supported sheets or bulk crystals, r²SCAN+rVV10 missed two of our marks. Taking a top under the free atom's energy plus 0.3 eV as passable, it gave 4 of 5 reported outcomes (3 of them inferred with DFT's help), but not the only one that was blocked, Au at bilayer silica. For K on graphene it gave a binding 46% (0.46 eV) stronger, and a height just over 7% lower, than those on graphite, against marks of 25% and 7%. It met our marks on 6 bond lengths in graphene's holes (1.2% off on average; 4 are EXAFS fits of N-doped carbon powders) and on adatoms' sites and magnetism (5 of 6 right, but not Co's site).", "known_errors": "The search can miss a lower path or minimum. A second one, with other random starts and twice the effort, moved 5 of 58 random cases' barriers by over 0.1 eV: one down by 0.4 eV (53%), and four up by 8 to 14%. Another learned potential led DFT to a barrier over 0.1 eV lower in 2 of 27 (by 4 to 5%), and to such a deeper minimum in 1 of 28 (by 7% of its binding). Cells about twice as large moved 10 barriers by 0.05 eV on average (1.5% of their mean, but 45% of the smallest), and their binding energies by up to 7%, though the cases that depend most on the k-mesh weren't among them. In 4 cases VASP, on the same structures, differed by up to 0.02 eV in the barrier (at most 8%) and up to 0.13 eV in the binding energy (29% of that one).", "definitions": "A minimum counts if the guest has pulled none of the sheet's atoms from its place and lies within 3.2 Å of the defect's axis, or else only where no other was found. A landing is the lowest such one that an atom dropped from that side relaxed into, which can lie within the sheet, or at which the proposed paths stopped at over 2.1 Å from the middle on that side, if the way from there has the same top. A barrier is the path's top over that landing, so it leaves out the energy to get away again afterwards. The binding energy is the free atom's and the empty sheet's, less that of the deepest minimum that counts, which needn't lie on the path. A height is over the sheet's middle plane, as that lies about the atom. The solid metal is hcp Hf.", "empty_sheet": {"cell": "W27S52", "unstrained_lattice_constant_A": 3.17, "faces_are_alike": true, "widest_straight_channel_radius_to_the_nuclei_A": 1.73, "cell_moment_muB": {"r²SCAN+rVV10": 0.0, "HSE06+rVV10": 0.0, "rev-vdW-DF2": 0.0, "RPBE": 0.0}, "highest_filled_and_lowest_empty_level_from_the_upper_vacuum_eV": {"r²SCAN+rVV10": [-5.91, -4.51], "HSE06+rVV10": [-6.18, -4.34]}, "about": "This is the lowest form that was found from starts near the plain cut. One whose atoms have hopped to other sites could be lower.", "largest_move_as_the_opening_relaxed_A": 0.19}, "free_atom_moment_muB": {"r²SCAN+rVV10": 2.0, "HSE06+rVV10": 2.0, "rev-vdW-DF2": 2.0, "RPBE": 2.0}, "energies": {"barrier_from_above_eV": {"r²SCAN+rVV10": 5.26, "HSE06+rVV10": 5.29, "rev-vdW-DF2": 5.2, "RPBE": 5.5}, "binding_energy_eV": {"r²SCAN+rVV10": 5.87, "HSE06+rVV10": 6.1, "rev-vdW-DF2": 5.62, "RPBE": 4.72}, "top_over_the_free_atom_eV": {"r²SCAN+rVV10": -0.61, "HSE06+rVV10": -0.81, "rev-vdW-DF2": -0.42, "RPBE": 0.78}, "deepest_minimum_over_the_solid_metal_eV": {"r²SCAN+rVV10": 0.82}, "top_over_the_solid_metal_eV": {"r²SCAN+rVV10": 6.08}, "deepest_minimum_over_an_adatom_on_the_perfect_sheet_eV": {"r²SCAN+rVV10": -3.7, "HSE06+rVV10": -4.11, "rev-vdW-DF2": -3.6, "RPBE": -3.39}, "top_over_an_adatom_on_the_perfect_sheet_eV": {"r²SCAN+rVV10": 1.56, "HSE06+rVV10": 1.18, "rev-vdW-DF2": 1.6, "RPBE": 2.11}}, "agreement": {"barrier_from_above": "The 4 functionals span 0.30 eV (6% of r²SCAN+rVV10's value), and agree on the sign.", "binding_energy": "The 4 functionals span 1.38 eV (24% of r²SCAN+rVV10's value), and agree on the sign.", "top_over_the_free_atom": "The 4 functionals span 1.59 eV (261% of r²SCAN+rVV10's value), and differ in sign."}, "rates": {"about": "log₁₀ of the passages a second of an atom at the upper landing, by Arrhenius's law with an assumed, and not calculated, attempt frequency of 10¹³ per second. It leaves out getting away on the far side, and the atom's leaving by easier ways.", "at_100_C": {"r²SCAN+rVV10": -58.0, "HSE06+rVV10": -58.4, "rev-vdW-DF2": -57.2, "RPBE": -61.3, "spread_in_decades": 4.1}, "at_400_C": {"r²SCAN+rVV10": -26.4, "HSE06+rVV10": -26.6, "rev-vdW-DF2": -25.9, "RPBE": -28.2, "spread_in_decades": 2.2}}, "landing_from_above": {"height_A": 1.99, "nearest_neighbours_A": {"W": [2.66, 2.67, 2.67]}, "guest_hirshfeld_moment_muB": 0.0, "guest_bader_charge_e": 1.29, "largest_move_of_a_sheet_atom_A": 0.13, "cell_moment_muB": {"r²SCAN+rVV10": 0.0, "HSE06+rVV10": 0.0, "rev-vdW-DF2": 0.0, "RPBE": 0.0}, "highest_filled_and_lowest_empty_level_from_the_upper_vacuum_eV": {"r²SCAN+rVV10": [-5.23, -3.9], "HSE06+rVV10": [-5.51, -3.69]}}, "top_of_the_path": {"height_A": 0.39, "nearest_neighbours_A": {"S": [2.33, 2.42, 2.49, 2.74], "W": [2.45, 2.78, 2.95, 3.04, 3.27]}, "guest_hirshfeld_moment_muB": 0.0, "guest_bader_charge_e": 1.64, "sheet_bonds_opened": ["S–W from 2.40 to 2.97 Å", "S–W from 2.40 to 4.59 Å", "S–W from 2.40 to 3.92 Å"], "sheet_bonds_made": ["S–W from 3.81 to 2.51 Å", "S–W from 3.81 to 2.47 Å"], "largest_move_of_a_sheet_atom_A": 1.56, "cell_moment_muB": {"r²SCAN+rVV10": 0.0, "HSE06+rVV10": 0.0, "rev-vdW-DF2": 0.0, "RPBE": 0.0}, "highest_filled_and_lowest_empty_level_from_the_upper_vacuum_eV": {"r²SCAN+rVV10": [-5.51, -5.11], "HSE06+rVV10": [-5.77, -4.99]}, "energy_of_bending_the_sheet_alone_eV": 9.59}, "path": {"about": "From above to below, in r²SCAN+rVV10, without the finer mesh. Energies count from the landing from above, and the images' include the smearing's entropy.", "steps": [{"minimum_eV": 0.0, "height_A": 1.99, "nearest_neighbours_A": {"W": [2.66, 2.67, 2.67]}}, {"hop": "not climbed, as it looked far lower than the highest"}, {"minimum_eV": 0.93, "height_A": 0.32, "nearest_neighbours_A": {"S": [2.44, 2.45, 2.53, 2.62], "W": [2.55, 3.1, 3.16, 3.17, 3.18, 3.25, 3.3]}}, {"hop": "climbed", "top_eV": 5.21, "images_height_A": [0.32, 0.56, 0.48, 0.39, 0.04, -0.35, -0.45, -0.55, -0.32], "images_eV": [0.93, 1.49, 4.33, 5.21, 5.03, 5.15, 4.7, 1.69, 0.93], "images_cell_moment_muB": [0, 0, 0, 0, 0, 0, 0, 0, 0], "its_dips_relaxed": [{"minimum_eV": 5.03, "height_A": 0.0, "nearest_neighbours_A": {"S": [2.35, 2.35, 2.61, 2.61], "W": [2.49, 2.72, 2.81, 3.02, 3.21]}}]}, {"minimum_eV": 0.93, "height_A": -0.32, "nearest_neighbours_A": {"S": [2.44, 2.45, 2.53, 2.62], "W": [2.55, 3.1, 3.16, 3.17, 3.18, 3.25, 3.3]}}, {"hop": "not climbed, as it looked far lower than the highest"}, {"minimum_eV": 0.0, "height_A": -1.99, "nearest_neighbours_A": {"W": [2.66, 2.67, 2.67]}}], "crosses_this_far_from_the_axis_A": 2.5, "higher_paths_tops_eV": [5.28, 5.28]}, "structures": {"about": "Cartesian positions in Å, from r²SCAN+rVV10, of the guest and of 24 of the sheet's atoms about its way.", "cell": [[14.265, 8.236, 0.0], [-14.265, 8.236, 0.0], [0.0, 0.0, 17.0]], "empty": ["W 3.12 -1.80 0.00", "W 1.42 0.82 0.00", "S 3.05 0.02 1.56", "S 3.05 0.02 -1.56", "W 4.71 0.92 0.00", "W -1.42 0.82 0.00", "S -1.54 2.64 1.56", "S -1.54 2.64 -1.56", "W 0.00 3.60 0.00", "S 1.54 2.64 1.56", "S 1.54 2.64 -1.56", "S 0.00 5.46 1.56", "S 0.00 5.46 -1.56", "W 3.15 3.62 0.00", "S 4.74 2.74 1.56", "S 4.74 2.74 -1.56", "W -3.12 -1.80 0.00", "S -1.51 -2.65 1.56", "S -1.51 -2.65 -1.56", "W 0.00 -1.64 0.00", "S 1.51 -2.65 1.56", "S 1.51 -2.65 -1.56", "S -3.05 0.02 1.56", "S -3.05 0.02 -1.56"], "landing_from_above": ["Hf 0.01 0.01 1.95", "W 3.14 -1.82 -0.02", "W 1.51 0.87 -0.07", "S 3.06 0.00 1.55", "S 3.14 -0.03 -1.60", "W 4.72 0.91 0.00", "W -1.51 0.87 -0.07", "S -1.53 2.64 1.55", "S -1.55 2.73 -1.60", "W 0.00 3.63 -0.02", "S 1.53 2.64 1.55", "S 1.55 2.73 -1.60", "S 0.00 5.47 1.56", "S 0.00 5.49 -1.56", "W 3.15 3.63 0.00", "S 4.73 2.73 1.56", "S 4.75 2.74 -1.56", "W -3.14 -1.82 -0.02", "S -1.52 -2.65 1.55", "S -1.59 -2.70 -1.60", "W 0.00 -1.74 -0.07", "S 1.52 -2.65 1.55", "S 1.59 -2.70 -1.60", "S -3.06 0.00 1.55", "S -3.14 -0.03 -1.60"], "top_of_the_path": ["Hf 1.85 1.53 0.50", "W 3.37 -1.93 -0.02", "W 1.03 -0.68 -0.17", "S 3.27 -0.12 1.70", "S 3.07 0.08 -1.47", "W 4.79 0.95 0.04", "W -1.33 0.87 0.05", "S -1.51 2.66 1.62", "S -1.42 2.69 -1.47", "W 0.00 3.81 0.15", "S 1.62 3.32 1.99", "S 1.64 2.98 -1.42", "S -0.02 5.68 1.63", "S 0.02 5.55 -1.51", "W 3.25 3.90 0.11", "S 4.80 2.80 1.61", "S 4.73 2.81 -1.50", "W -3.22 -1.90 -0.06", "S -1.83 -2.92 1.63", "S -1.88 -2.95 -1.84", "W -0.49 -2.33 -0.14", "S 1.47 -2.53 1.47", "S 1.56 -2.62 -1.62", "S -3.01 -0.05 1.51", "S -2.96 0.02 -1.52"]}, "run_times": ["relaxation with r²SCAN+rVV10 in our DFT code (3 atoms): 5 s on 8 vCPUs (AMD EPYC).", "starting structures, relaxed by the learned potential PET-MAD-S 1.6 (79 atoms): 45 s on 4 vCPUs (AMD EPYC).", "r²SCAN+rVV10 relaxations in our DFT code, with searches for lower electronic states, 22 runs (79 to 80 atoms): 65 to 337 s each on 16 vCPUs (AMD EPYC).", "a search for resting places and paths, by the learned potential PET-MAD-S 1.6 (80 atoms): 2,419 s on 8 vCPUs (AMD EPYC).", "r²SCAN+rVV10 climbing elastic band in our DFT code, with a search for lower electronic states at its top, 4 runs (80 atoms): 615 to 880 s each on 16 vCPUs (AMD EPYC).", "single points in our DFT code, with searches for lower electronic states, by r²SCAN+rVV10, rev-vdW-DF2, RPBE, 4 runs (1 to 80 atoms): 61 to 612 s each on 16 vCPUs (AMD EPYC).", "HSE06+rVV10 single point in our DFT code, started from r²SCAN+rVV10's, with searches for lower electronic states, 4 runs (1 to 80 atoms): 17 to 31 s each on one H200.", "single points in our DFT code, with searches for lower electronic states, by r²SCAN+rVV10 (79 atoms): 230 s on 16 vCPUs (AMD EPYC).", "r²SCAN+rVV10 relaxation of the solid metal in our DFT code (2 atoms): 21 s on 8 vCPUs (AMD EPYC)."]}